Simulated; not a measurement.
{"step": "Al(CH3)3Cl* → Al(CH3)2Cl* + CH3*", "face": "RhAl(110)", "about": "Part of a network of reactions for the thermal atomic layer deposition of RhAl on itself. The slab was cut from the crystal at rev-vdW-DF2's lattice (a = 2.990 Å), and is 6.4 Å thick, with its lowest 50% of atoms held and Al and Rh outermost. In rev-vdW-DF2 it had the lowest surface energy of 8 endings of 5 low-index faces that aren't polar, each in its smallest cell, at chemical potentials midway between those of the film's equilibria with its two neighbouring solids. In rev-vdW-DF2's tests of this slab with Cl, CO and an adatom, a finer k-mesh than the energies' moved an energy of adsorption by up to 0.04 eV (2.3%), a wider cell (where the site was the same) by 0.009 eV (0.5%), and more held layers by 0.06 eV (3.7%), where the percentages are of those energies' mean size.", "method": "Plane-wave PAW DFT in our DFT code. rev-vdW-DF2 made the structures and vibrations, from starts that learned potentials proposed, and r²SCAN+rVV10, optB88-vdW and RPBE are single points on those structures. optB88-vdW is close kin to rev-vdW-DF2, so their agreement shows little, and RPBE has no dispersion, so it binds large fragments too weakly. A star marks what is adsorbed. Each fragment is alone in its cell on a clean face, where a film that grows is crowded and rough. Energies are electronic, with no zero-point energy unless they say so. The slab is Al32Rh32, with its lowest 32 atoms held, in a cell of 1.01 nm² by 25 Å, with a dipole correction. Its k-mesh is 2×2 shifted for structures and 3×3 for energies, which are extrapolated from a Gaussian smearing of 0.2 eV. Each energy had a search for lower electronic states. rev-vdW-DF2's also tested for a magnet, and the other methods have spin only where it found one. Wavenumbers are with the slab held still, so by the reduced mass the stretch of a bond to one of its atoms is too low, by up to about half where that atom is much the lighter. Reactants and products are each at their lowest found, and apart, from runs that aren't among those timed here. For a metal complex that any cycle doses, a whole silane, H2, O2, O3 and N2O, that is only among the forms in which it lands from the gas. Atoms count as bonded within 1.22 times the sum of their covalent radii plus 0.1 Å, and hollows of different stacking aren't told apart.", "search": "The learned potential PET-MAD began 18 scans and 40 guesses with the bonds half made, and refined the lowest, which it also tried at 24 other places. Another learned potential climbed from 32 copies of the lowest tops. DFT tried 4 of the lowest paths, and a lower one may exist. Moves between sites and conformers are taken to be faster than the step. One calculator jumped between all these structures, which is the likely cause of any warning on its trajectory's energy.", "known_errors": ["Against 15 barriers of small molecules on Ru, Rh, Ir and NiAl, derived from measurements (three are those of functionals that match molecular beams, one of them RPBE), the mean absolute error was 0.41 eV (46% of the mean size) in rev-vdW-DF2, 0.50 (55%) in r²SCAN+rVV10, 0.35 (39%) in optB88-vdW and 0.16 (18%) in RPBE. On average rev-vdW-DF2 put the 7 from the gas 0.56 eV (77%) too low, the 5 splittings on the surface 0.29 eV (31%) too low and the 3 recombinations 0.28 eV (22%) too high. In rev-vdW-DF2, 29 differences between them of over 0.2 eV (0.87 on average) were 58% off, and 86% had the right sign. So rev-vdW-DF2 missed our pass mark (0.2 eV and 25%, with differences under 50% off and 85% right in sign). RPBE met it. Trends between faces are barely tested. No measured case had a halogen, a precursor or a large ligand, or was on Mo or a silicide.", "In all 26 whole reactions that were checked against tabulated enthalpies (of metal halides, carbonyls and RuO₄), all four methods put the way from the gaseous precursor to the film too far uphill, by a mean 1.6 to 1.9 eV a molecule (47% to 57% of the mean size). Their spread doesn't show this error, and how it's shared among the steps is unknown.", "A random 162 steps were searched again on PET-MAD alone, about three times as hard and from another seed. In rev-vdW-DF2 its top was over 0.1 eV lower (about 14% of a typical barrier) in 24, and that much higher in 11. Only 10 of the lower ones were converged saddles that lead to the products, and those were at most 0.5 eV lower.", "As a test of the program alone, VASP made r²SCAN+rVV10 single points on the same structures for 1099 steps of smaller fragments without spin. Its barriers differed from our DFT code's by a mean 0.004 eV (0.6% of their mean size), and by at most 0.03."], "outcome": "The top is a saddle that was converged on DFT's forces, with a negative curvature along its mode. DFT relaxations from its two sides gave the structures before and after it. Those could stop at 0.05 eV/Å, so either may be a shelf and no true minimum.", "top_above_the_reactants_eV": {"rev-vdW-DF2": 0.13, "r²SCAN+rVV10": 0.19, "optB88-vdW": 0.1, "RPBE": 0.06, "range": "0.13 eV, 108% of their mean size (0.09 eV without RPBE)"}, "reaction_energy_eV": {"rev-vdW-DF2": -0.72, "r²SCAN+rVV10": -0.78, "optB88-vdW": -0.65, "RPBE": -0.73, "range": "0.13 eV, 18% of their mean size (0.13 eV without RPBE)", "signs": "agree"}, "rates": {"about": "By transition-state theory, at kT/h over the highest in free energy of the top and the two sides, with no tunnelling, diffusion or count of equivalent paths. Where two fragments meet, a constant is per site, and is to be multiplied by both coverages. The adsorbate's atoms vibrate harmonically on a rigid slab, with imaginary modes and those under 50 cm⁻¹ raised to that, which understates the entropy of what is loosely bound.", "°C": [200, 300, 400], "forward": {"rev-vdW-DF2_zero_point_change_to_the_top_eV": 0.0, "rev-vdW-DF2_prefactor_over_the_top_at_300_°C_per_s": "2.9e+12", "log10_rate_constant_per_s": {"rev-vdW-DF2": [11.0, 11.3, 11.5], "r²SCAN+rVV10": [10.4, 10.8, 11.0], "optB88-vdW": [11.4, 11.6, 11.7], "RPBE": [11.8, 11.9, 12.0], "range": [1.4, 1.1, 1.0], "range_without_RPBE": [1.0, 0.8, 0.7]}}, "backward": {"rev-vdW-DF2_zero_point_change_to_the_top_eV": 0.02, "rev-vdW-DF2_prefactor_over_the_top_at_300_°C_per_s": "1.1e+13", "log10_rate_constant_per_s": {"rev-vdW-DF2": [3.7, 5.3, 6.5], "r²SCAN+rVV10": [2.4, 4.3, 5.6], "optB88-vdW": [4.8, 6.2, 7.2], "RPBE": [4.3, 5.9, 6.9], "range": [2.4, 1.9, 1.6], "range_without_RPBE": [2.4, 1.9, 1.6]}}}, "in_rev-vdW-DF2": {"apart": {"Al(CH3)3Cl*": "Al to 2 Al and 1 Rh; C to 1 Al and 1 Rh; H to 1 Al; Cl to 1 Al and 2 Rh", "Al(CH3)2Cl*": "Al to 2 Al and 2 Rh; C to 1 Rh; Cl to 1 Al", "CH3*": "C to 1 Al and 2 Rh"}, "along_the_path": {"before": {"eV_against_the_top_on_the_structures_mesh": -0.11, "parting_Al1–C6_Å": 2.46, "bonded": "Al to 2 Al and 1 Rh; C to 1 Al and 1 Rh; H to 1 Al; Cl to 1 Al and 2 Rh"}, "top": {"eV_against_the_top_on_the_structures_mesh": 0.0, "parting_Al1–C6_Å": 2.95, "bonded": "Al to 2 Al and 1 Rh; C to 1 Al and 1 Rh; Cl to 1 Rh"}, "after": {"eV_against_the_top_on_the_structures_mesh": -0.21, "parting_Al1–C6_Å": 3.69, "bonded": "Al to 2 Al and 1 Rh; C to 1 Rh; Cl to 1 Rh"}}, "at_the_top": {"bonds_to_the_slab_Å": {"Al1–Rh(s)": [2.97], "Al1–Al(s)": [2.97, 3.03], "C6–Rh(s)": [2.25], "C6–Al(s)": [2.33], "Cl14–Rh(s)": [2.49]}, "own_bonds_Å": {"Al1–C2": 1.97, "Al1–C10": 1.99, "Al1–Cl14": 2.35}, "bader_charge_e": -0.5, "bader_charges_e": {"Al1": 2.05, "C2": -0.69, "C6": -0.43, "C10": -0.71, "Cl14": -0.69}, "work_function_eV": {"clean": 5.05, "with_it": 4.88}, "d_band_centre_of_the_bonded_atoms_when_clean_eV": -1.61, "largest_move_of_a_slab_atom_Å": 0.24, "wavenumbers_cm-1": "31i 30 50 76 105 114 122 139 146 178 194 215 246 258 272 369 529 584 646 651 661 676 694 729 1172 1179 1238 1356 1383 1390 1393 1400 1434 2737 2905 2923 2966 2979 2997 3002 3021 3039", "structure_Å": "Al1 0.00 0.00 2.44; C2 1.38 0.91 3.51; H3 2.33 0.37 3.61; H4 0.98 1.06 4.53; H5 1.60 1.91 3.10; C6 2.01 -2.08 1.89; H7 2.62 -3.02 1.99; H8 1.12 -2.29 2.51; H9 2.66 -1.35 2.40; C10 -1.20 -1.44 3.11; H11 -1.19 -1.35 4.21; H12 -2.24 -1.28 2.78; H13 -0.93 -2.48 2.86; Cl14 -1.61 1.71 2.34; Al(s) 0.69 1.48 -0.11; Al(s) -1.16 -1.04 -0.08; Rh(s) 1.37 -1.01 0.01; Al(s) 2.37 -3.39 0.00; Rh(s) -1.93 1.47 -0.12"}}, "doubts": ["Some of these results are doubtful; see the notes after them."], "notes_on_the_results": {"doubts": ["Al(CH3)3Cl* has a pose 0.47 eV lower in rev-vdW-DF2 that counts as broken, though its Al–C distance is only 2.76 Å, so its energy depends on where a bond is taken to end."]}, "run_times": ["a search for a fragment's poses with the learned potential PET-MAD (78 atoms): 524 s on 16 vCPUs (AMD EPYC).", "a search for a step's saddles with the learned potential PET-MAD (78 atoms): 1,360 s on 16 vCPUs (Intel Xeon).", "rev-vdW-DF2 search for a saddle and its ends in our DFT code, with the learned potential PET-MAD choosing the steps, 2 runs (78 atoms): 404 to 522 s each on 16 vCPUs (AMD EPYC).", "rev-vdW-DF2 relaxation of a slab in our DFT code (64 atoms): 21 s on 16 vCPUs (AMD EPYC).", "rev-vdW-DF2 single point on a slab in our DFT code, with a search for lower electronic states, 3 runs (64 to 78 atoms): 12 to 198 s each on 16 vCPUs (AMD EPYC).", "r²SCAN+rVV10 single point on a slab in our DFT code, with a search for lower electronic states, 2 runs (64 to 78 atoms): 72 to 158 s each on 16 vCPUs (AMD EPYC, Intel Xeon).", "optB88-vdW single point on a slab in our DFT code, with a search for lower electronic states, 2 runs (64 to 78 atoms): 21 to 36 s each on 16 vCPUs (AMD EPYC).", "RPBE single point on a slab in our DFT code, with a search for lower electronic states, 2 runs (64 to 78 atoms): 18 to 35 s each on 16 vCPUs (AMD EPYC).", "searches for saddles and their ends with a learned potential, and not DFT (78 atoms): 34 s on one shared H100.", "rev-vdW-DF2 force constants of an adsorbate by finite differences in our DFT code, 3 runs (78 atoms): 287 to 568 s each on 16 vCPUs (AMD EPYC, Intel Xeon)."]}